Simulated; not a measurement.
{"formula": "AgTi4(PO4)6", "space_group": "P-1", "property": "relaxed structure and formation energy", "method": {"name": "r²SCAN", "program": "dft", "known_error": "On oxides and halides in our tests, it missed measured formation enthalpies by 0.07 eV per atom and volumes by 1% on average. Its competing phases and elements may have used any of our builds. Put on one zero, their energies agreed within 0.13 meV per atom in nine of ten, but about one magnetic run in fifty ended in another state."}, "notes": ["The hull is built from a list of measured and predicted phases of these elements, in the same method. Most of those were relaxed by a learned potential and then loosely by DFT, which in a few left the potential's cell as it was.", "In our tests the cohesive energies of 22 transition metals missed by 0.4 eV per atom on average, and a compound carries its elements' errors in proportion.", "A label such as Ti1 counts that element's sites, in the structure's order.", "The formation energy is relative to fcc Ag, ω-Ti (lower in r²SCAN than its usual form), black P (measured enthalpies usually start from red P or else from white P, which lies higher) and O₂ molecules.", "r²SCAN can choose the wrong magnetic order, or give one to a crystal that really has none."], "caution": "Some of these results are doubtful; see the notes after them.", "structure": {"cell": {"a": 8.446, "b": 8.483, "c": 8.655, "alpha": 89.54, "beta": 61.2, "gamma": 60.25}, "sites": [["Ag", "1a", 0, 0, 0], ["Ti", "2i", 0.2789, 0.3641, 0.0812], ["Ti", "2i", 0.2954, 0.8526, 0.5582], ["P", "2i", 0.2189, 0.5341, 0.7525], ["P", "2i", 0.2191, 0.7535, 0.2336], ["P", "2i", 0.4932, 0.969, 0.7554], ["O", "2i", 0.0108, 0.914, 0.2444], ["O", "2i", 0.0247, 0.5317, 0.7894], ["O", "2i", 0.1827, 0.7237, 0.721], ["O", "2i", 0.2074, 0.8168, 0.4069], ["O", "2i", 0.2242, 0.5715, 0.2345], ["O", "2i", 0.2499, 0.5148, 0.9122], ["O", "2i", 0.3359, 0.1962, 0.2228], ["O", "2i", 0.3428, 0.9156, 0.7528], ["O", "2i", 0.3469, 0.1541, 0.9102], ["O", "2i", 0.3792, 0.0079, 0.4326], ["O", "2i", 0.4108, 0.7325, 0.0594], ["O", "2i", 0.4244, 0.3687, 0.576]], "relaxed_in": "r²SCAN", "before_relaxation": {"source": "a guess, made by putting other elements into another crystal's structure, and relaxing or resizing it with learned potentials", "space_group": "R-3", "cell": {"a": 8.548, "c": 21.947}, "sites": [["Ag", "3a", 0, 0, 0], ["Ti", "6c", 0, 0, 0.1454], ["Ti", "6c", 0, 0, 0.36], ["P", "18f", 0.0026, 0.2856, 0.7487], ["O", "18f", 0.0144, 0.8221, 0.1935], ["O", "18f", 0.0178, 0.8296, 0.9113], ["O", "18f", 0.0378, 0.2018, 0.6929], ["O", "18f", 0.0407, 0.2024, 0.4085]]}}, "values": {"formation_energy_eV_per_atom": -2.612, "energy_above_hull_meV_per_atom": 12, "cohesive_energy_eV_per_atom": 5.76, "band_gap_eV": 0.24, "gap_is_direct": false, "least_direct_gap_eV": 0.35, "density_g_per_cm3": 3.21, "volume_Å3_per_atom": 12.84, "magnetic_order": "ferromagnetic", "kind_of_order_is_decided_in_this_method": false, "net_moment_μB_per_formula_unit": 1.0, "dimensions_of_bonding": 3, "is_polar": false, "nearest_neighbours_Å": {"P–O": 1.51, "Ti–O": 1.86, "Ag–O": 2.26}, "neighbours": {"Ag": "6 O (2 at 2.26, 2 at 2.34 and 2 at 2.57 Å)", "Ti1 and Ti2": "6 O at 1.86 to 2.06 Å [TiO₆ octahedron, uneven bonds, angles 78 to 96°]", "P1, P2 and P3": "4 O at 1.51 to 1.56 Å", "O1 and O8": "1 P at 1.55 to 1.56 Å, 1 Ti at 2.04 to 2.06 Å and 1 Ag at 2.26 to 2.34 Å", "O2, O4, O5, O6, O7, O9, O10, O11 and O12": "1 P at 1.51 to 1.54 Å and 1 Ti at 1.86 to 1.98 Å (P–O–Ti 142 to 160°)", "O3": "1 P at 1.53 Å, 1 Ti at 1.95 Å (P–O–Ti 147°) and 1 Ag at 2.57 Å"}, "shortest_distances_of_other_pairs_Å": {"Ag–Ti": 3.19}, "lowest_mixture_of_other_formulas": [{"formula": "AgTi2(PO4)3", "space_group": "R-3c", "share_of_atoms": 0.514, "formation_energy_eV_per_atom": -2.579, "structure_is_by_analogy": true}, {"formula": "TiP2O7", "space_group": "P2_1/c", "share_of_atoms": 0.286, "formation_energy_eV_per_atom": -2.691, "structure_is_by_analogy": true}, {"formula": "Ti2O(PO4)2", "space_group": "C2/m", "share_of_atoms": 0.186, "formation_energy_eV_per_atom": -2.845, "structure_is_by_analogy": true}, {"formula": "O2", "space_group": "C2/m", "share_of_atoms": 0.014, "formation_energy_eV_per_atom": -0.028, "structure_is_from": "the Materials Project"}], "energy_above_that_mixture_meV_per_atom": 12}, "notes_on_the_results": {"notes": ["DFT reaches this structure both by itself and after a learned potential has taken the relaxation's first steps. No distortion of lower symmetry was looked for, except any that an order of spins or orbitals brings, so the crystal may be unstable against one.", "Opposed spins lay about as low or lower in the rougher runs, and that order may not have been relaxed in the structure by which parallel spins then gained, so the kind of order isn't decided.", "The crystal's relaxation began in space group R-3 with 35 atoms in the primitive cell, and didn't keep that symmetry.", "Through its 6 O, Ag shares faces with 2 Ti, and corners with 6 P. Through its 6 O, Ti1 shares corners with 6 P. Through its 6 O, Ti2 shares a face with 1 Ag, and corners with 6 P. Through its 4 O, each P shares corners with 1 Ag and 4 Ti.", "No other structure of this formula was found to lie lower.", "The starting structure's symmetry leaves electrons in a partly filled degenerate level, so strains that split it were tried too, and led to this state.", "The band gap is indirect, from Γ to the zone-boundary point k = (0, 0, 0.5). Both edges of the gap belong to the minority spin. The least direct gap within one spin lies at a point near k = (0.21, −0.26, 0.52). Here k is in the reciprocal axes of the conventional cell.", "Without a U, the gap in r²SCAN of a compound with moments on an open d shell can be several times too narrow."]}, "run_times": {"relaxation_and_ground_state": ["The learned potential PET-MAD, first guess at the structure, which DFT may not use (35 atoms): 20 s on 4 vCPUs (AMD EPYC).", "r²SCAN single point, 33 runs: from 7 s (35 atoms, 50 k-points, light settings) to 1.9 min (140 atoms, 16 k-points, spin-polarised, light settings) on 16 vCPUs (AMD EPYC), summing to 13 min.", "r²SCAN relaxation, 3 runs (35 atoms, spin-polarised): from 27 s (50 k-points, 7 steps) to 3.7 min (108 k-points, 16 steps) on 16 vCPUs (AMD EPYC), summing to 4.9 min.", "r²SCAN single point with band energies, 3 runs (35 atoms, 108 k-points, spin-polarised): from 44 s (bands at 15 k-points) to 1.7 min (bands at 197 k-points) on 16 vCPUs (AMD EPYC), summing to 3.4 min.", "Together these used 5.8 vCPU-hours."]}}